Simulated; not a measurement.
{"formula": "CsMgScSe3", "space_group": "P2_1/m", "property": "orbital make-up of the electronic states", "method": {"name": "r²SCAN+rVV10, with Löwdin's projections of the states", "program": "our DFT code", "known_error": "In our tests on 61 crystals, our DFT code and VASP agreed within 0.05 eV on a centre and 1 point on a share nine times in ten, but another choice of orbitals often changes a share by 10 to 60% of itself, and typically moves a centre by 0.1 eV, or by 0.3 for an early metal's d and 0.7 for a metal's p."}, "notes": ["Our DFT code projects the states on free atoms' orbitals, made orthogonal by Löwdin's method, and our own script averages over energy, so counts and shares are approximate.", "A shell's centre is the mean energy of the middle 80% of its filled states, over all its element's atoms, and its marks are the means around their 10% and 90% points. Its count includes its share of the bonds, so a formally empty shell has one too.", "Energies are from the valence-band top, and states are counted down to −17 eV. A shell may have gaps between its marks, so its centre is a mean and needn't be a level. Weight in a distant band can pull a mark far out, and the centre too.", "The shares of the highest filled and the lowest empty state are means over any states that are degenerate with them. Those within 0.3 eV can differ, since a flatter band nearby can outweigh that state.", "The rest of the states lies in shells that aren't named, such as most elements' outer s, or in no orbital, as between the atoms. Most metals' empty p shells aren't projected on, so their neighbours' counts and shares take in part of that weight.", "The empty d shell of Cs isn't projected on, so the other atoms' shares take in part of that weight.", "The d shell of Sc is wide enough to take in part of the neighbours' states, so its weight in the filled states can be too high.", "These states are calculated without spin–orbit coupling, which would split Cs 5p and Se 4p.", "The remaining notes are on the crystal's structure and ground state.", "The gap in r²SCAN+rVV10 is typically 20 to 30% too narrow, by our tests."], "structure": {"cell": {"a": 9.248, "b": 4.095, "c": 10.254, "beta": 112.41}, "sites": [["Cs", "2e", 0.2301, 0.25, 0.251], ["Mg", "2e", 0.0862, 0.25, 0.6175], ["Sc", "2e", 0.6667, 0.25, 0.1241], ["Se", "2e", 0.1305, 0.25, 0.8731], ["Se", "2e", 0.5162, 0.25, 0.8507], ["Se", "2e", 0.7908, 0.25, 0.4442]], "relaxed_in": "r²SCAN+rVV10", "starting_structure": "a calculated one from the Open Quantum Materials Database"}, "values": {"filled_shells": {"Cs 5p": {"electrons_per_atom": 6.0, "centre_eV": -8.09, "lower_mark_eV": -8.4, "upper_mark_eV": -7.9}, "Sc 3d": {"electrons_per_atom": 1.6, "centre_eV": null, "lower_mark_eV": null, "upper_mark_eV": -0.9}, "Se 4p": {"electrons_per_atom": 5.1, "centre_eV": -1.8, "lower_mark_eV": -3.3, "upper_mark_eV": -0.7}}, "shares_within_0.3_eV_of_the_valence_band_top_percent": {"Se 4p": 93, "Sc 3d": 3, "the rest": 4}, "shares_within_0.3_eV_of_the_conduction_band_bottom_percent": {"Sc 3d": 83, "Se 4p": 8, "the rest": 10}, "shares_of_the_highest_filled_state_percent": {"Se 4p": 96, "Sc 3d": 2, "the rest": 3}, "shares_of_the_lowest_empty_state_percent": {"Sc 3d": 78, "Se 4p": 5, "the rest": 18}}, "ground_state": {"method": "r²SCAN+rVV10", "program": "our DFT code", "energy_above_hull_meV_per_atom": 40, "magnetic_order": "none"}, "notes_on_the_results": {"notes": ["Part of Sc 3d lies far down, among the s bands, which pull its lower mark down to −7.6 eV, and can pull its centre too, which comes out at −1.93 eV, so neither is given as a value.", "The highest energy at which Cs 5p holds most of the states is −7.75 eV, and the next band begins 3.80 eV above that."]}, "run_times": {"this_property": ["Our DFT code, r²SCAN+rVV10 single point with density of states (12 atoms, 54 k-points, 588-point k-mesh for the density of states): 48 s on 16 vCPUs (Intel Xeon)."]}}